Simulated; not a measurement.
{"formula": "Ba6Zn2In", "space_group": "Immm", "property": "relaxed structure and formation energy", "method": {"name": "r²SCAN", "program": "dft", "known_error": "On alloys and other crystals with few anions or none in our tests, it missed measured formation enthalpies by 0.05 eV per atom and volumes by 1.5% on average. Its competing phases and elements may have used any of our builds. Put on one zero, their energies agreed within 0.13 meV per atom in nine of ten, but about one magnetic run in fifty ended in another state."}, "notes": ["A learned potential took the relaxation's first steps, and DFT finished it. No distortion of lower symmetry was looked for, except any that an order of spins or orbitals brings, so the crystal may be unstable against one.", "The hull is built from a list of measured and predicted phases of these elements, in the same method. Most of those were relaxed by a learned potential and then loosely by DFT, which in a few left the potential's cell as it was.", "The states at the Fermi level are averaged over about 0.1 eV.", "A label such as Ba1 counts that element's sites, in the structure's order.", "The formation energy is relative to bcc Ba, hcp Zn and tetragonal In.", "Our list of phases has no other structure of this formula, so none was compared.", "r²SCAN can give a metal moments that are too large, or that the real one lacks, and can choose the wrong order."], "caution": "Some of these results are doubtful; see the notes after them.", "structure": {"cell": {"a": 11.247, "b": 11.9, "c": 12.038}, "sites": [["Ba", "8l", 0, 0.3187, 0.2486], ["Ba", "8m", 0.1878, 0, 0.165], ["Ba", "8n", 0.2718, 0.3264, 0], ["Zn", "4g", 0, 0.1694, 0], ["Zn", "4i", 0, 0, 0.3958], ["In", "2b", 0, 0.5, 0.5], ["In", "2d", 0.5, 0, 0.5]], "relaxed_in": "r²SCAN", "before_relaxation": {"source": "a calculated one from the Alexandria database", "space_group": "Immm", "cell": {"a": 11.271, "b": 11.915, "c": 11.936}, "sites": [["Ba", "8l", 0, 0.3136, 0.2497], ["Ba", "8m", 0.1974, 0, 0.1671], ["Ba", "8n", 0.2682, 0.325, 0], ["Zn", "4g", 0, 0.1618, 0], ["Zn", "4i", 0, 0, 0.3917], ["In", "2b", 0, 0.5, 0.5], ["In", "2d", 0.5, 0, 0.5]]}}, "values": {"formation_energy_eV_per_atom": -0.218, "energy_above_hull_meV_per_atom": 33, "cohesive_energy_eV_per_atom": 2.17, "band_gap_eV": 0.0, "states_at_fermi_level_per_eV_per_atom": 0.67, "unenhanced_sommerfeld_coefficient_mJ_per_K2_per_mol_of_atoms": 1.59, "density_g_per_cm3": 4.41, "volume_Å3_per_atom": 44.75, "magnetic_order": "ferromagnetic", "kind_of_order_is_decided_in_this_method": true, "net_moment_μB_per_formula_unit": 0.8, "dimensions_of_bonding": 3, "is_polar": false, "nearest_neighbours_Å": {"Zn–Zn": 2.51, "Ba–Zn": 3.48, "Ba–In": 3.69}, "neighbours": {"Ba1": "2 Zn at 3.48 and 4.19 Å, 2 In at 3.69 and 3.72 Å and 9 Ba at 4.25 to 4.46 Å", "Ba2": "3 Zn (1 at 3.49 and 2 at 3.53 Å), 10 Ba at 3.97 to 4.55 Å and 1 In at 4.03 Å", "Ba3": "3 Zn (2 at 3.53 and 1 at 3.58 Å), 1 In at 3.69 Å and 9 Ba at 4.13 to 4.55 Å", "Zn1": "8 Ba (2 at 3.48, 4 at 3.53 and 2 at 3.58 Å)", "Zn2": "1 Zn at 2.51 Å and 8 Ba (2 at 3.49, 4 at 3.53 and 2 at 4.19 Å)", "In1": "8 Ba (4 at 3.72 and 4 at 4.03 Å)", "In2": "8 Ba at 3.69 Å"}, "shortest_distances_of_other_pairs_Å": {"Zn–In": 3.93}, "lowest_mixture_of_other_formulas": [{"formula": "Ba2Zn", "space_group": "I4/mmm", "share_of_atoms": 0.53, "formation_energy_eV_per_atom": -0.149, "structure_is_from": "the Materials Project"}, {"formula": "Ba28In11", "space_group": "Imm2", "share_of_atoms": 0.394, "formation_energy_eV_per_atom": -0.395, "structure_is_by_analogy": true}, {"formula": "Ba2Zn3", "space_group": "Immm", "share_of_atoms": 0.076, "formation_energy_eV_per_atom": -0.215, "structure_is_from": "Alexandria"}], "energy_above_that_mixture_meV_per_atom": 33}, "notes_on_the_results": {"notes": ["A distortion to a lower symmetry shifts atoms by up to 0.03 Å, which is averaged out in the structure that is given."]}, "run_times": {"relaxation_and_ground_state": ["The learned potential PET-MAD, first guess at the structure, which DFT may not use (18 atoms): 16 s on 4 vCPUs (AMD EPYC).", "r²SCAN single point, 2 runs (18 atoms): 25 s (45 k-points, light settings) and 73 s (16 k-points, spin-polarised) on 4 vCPUs (Intel Xeon).", "r²SCAN single point, 11 runs (spin-polarised, light settings): from 27 s (36 atoms, 36 k-points) to 2.8 min (18 atoms, 45 k-points) on 16 vCPUs, summing to 17 min.", "r²SCAN relaxation, 8 runs (spin-polarised): from 50 s (18 atoms, 108 k-points, 2 steps) to 11 min (36 atoms, 30 k-points, 6 steps) on 16 vCPUs, summing to 45 min.", "r²SCAN single point with band energies (36 atoms, 63 k-points, bands at 42 k-points, spin-polarised): 6.7 min on 16 vCPUs (Intel Xeon).", "Together these used 19 vCPU-hours."]}}